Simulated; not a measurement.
{"formula": "Hf2Se3S3", "space_group": "Pm", "property": "Seebeck coefficient against doping and temperature", "of": {"carriers": "holes"}, "method": {"name": "Boltzmann equation at a constant relaxation time, on HSE06's bands with spin–orbit coupling, as our own script fitted them to its levels and r²SCAN's", "program": "The DFT code and BoltzTraP2 26.3.1", "known_error": "In our tests on 16 doped crystals with gaps under 1 eV in r²SCAN, it missed 66 measured coefficients by 20 μV/K in the median, and nine in ten by under 70. Our checks add no k-points between the lines that a note describes, so a value can occasionally be off by several times what they show, above all where many bands cross near an edge, as in a supercell."}, "notes": ["Each mass is that of one parabolic band with as many holes and the same conductivity or Seebeck coefficient.", "While one sign of carrier conducts, the coefficient depends on how the relaxation time changes with energy, and not on its length. The second set of values has scattering in proportion to the density of states, which in doped crystals missed measurements by more, nearly always falling short, and sometimes had the wrong sign.", "The highest power factor is sought among the dopings of 10¹⁷ to 10²¹ per cm³ that give the coefficient the carriers' own sign, and leave the Fermi level within 0.5 eV of the gap.", "Doping only moves the Fermi level in the static crystal's bands, which is crude at 10²¹ per cm³. Phonon drag and polarons are left out, and whether the crystal can be so doped or so heated isn't calculated."], "caution": "Some of these results are doubtful; see the notes after them.", "values": {"net_doping_per_cm3": [1e+18, 1e+19, 1e+20, 1e+21], "seebeck_coefficient_microvolt_per_K": {"300 K": [474, 279, 107, 19], "600 K": [556, 359, 169, 44], "900 K": [590, 404, 211, 68]}, "seebeck_coefficient_with_scattering_by_density_of_states_microvolt_per_K": {"300 K": [416, 225, 79, -3], "600 K": [512, 316, 135, 7], "900 K": [557, 364, 174, 23]}, "seebeck_coefficient_by_axis_microvolt_per_K": {"best conducting": {"300 K": [476, 282, 109, 15], "600 K": [557, 360, 169, 37], "900 K": [596, 403, 209, 60]}, "second": {"300 K": [469, 275, 104, 36], "600 K": [556, 358, 171, 73], "900 K": [563, 414, 224, 99]}, "third": {"300 K": [436, 241, 75, null], "600 K": [519, 322, 138, null], "900 K": [564, 373, null, null]}}, "conductivity_over_relaxation_time_1e18_per_ohm_m_s": {"300 K": [0.061, 0.6, 5.4, 30], "600 K": [0.052, 0.52, 4.8, 30], "900 K": [0.047, 0.46, 4.4, 30]}, "conductivity_over_relaxation_time_by_axis_1e18_per_ohm_m_s": {"best conducting": {"300 K": [0.15, 1.5, 13, 73], "600 K": [0.13, 1.3, 12, 72], "900 K": [0.12, 1.1, 11, 70]}, "second": {"300 K": [0.029, 0.28, 2.4, 17], "600 K": [0.024, 0.24, 2.2, 18], "900 K": [0.022, 0.21, 2.0, 18]}, "third": {"300 K": [0.0052, 0.049, 0.31, null], "600 K": [0.0032, 0.032, 0.25, null], "900 K": [0.0025, 0.024, null, null]}}, "undoped_seebeck_coefficient_microvolt_per_K": {"600 K": -35, "900 K": -93}, "undoped_seebeck_coefficient_with_scattering_by_density_of_states_microvolt_per_K": {"600 K": 556, "900 K": 339}, "undoped_seebeck_coefficient_by_axis_microvolt_per_K": {"best conducting": {"600 K": 427, "900 K": 304}, "second": {"600 K": -799, "900 K": -637}, "third": {"600 K": 127, "900 K": 164}}, "undoped_conductivity_over_relaxation_time_1e18_per_ohm_m_s": {"600 K": 8.3e-05, "900 K": 0.0075}, "undoped_conductivity_over_relaxation_time_by_axis_1e18_per_ohm_m_s": {"best conducting": {"600 K": 0.00015, "900 K": 0.013}, "second": {"600 K": 9.3e-05, "900 K": 0.0094}, "third": {"600 K": 4.6e-06, "900 K": 0.00031}}, "undoped_carriers_of_each_sign_per_cm3": {"600 K": 810000000000000.0, "900 K": 7.8e+16}, "fermi_level_below_the_valence_band_top_eV": {"300 K": [-0.08, -0.01, 0.08, 0.39], "600 K": [-0.21, -0.09, 0.05, 0.38], "900 K": [-0.37, -0.19, 0.01, 0.36]}, "conductivity_mass_in_electron_masses": {"300 K": [0.46, 0.47, 0.52, 0.93], "600 K": [0.54, 0.54, 0.58, 0.93], "900 K": [0.61, 0.61, 0.65, 0.94]}, "seebeck_mass_in_electron_masses": {"300 K": [0.86, 0.86, 0.85, 0.64], "600 K": [0.81, 0.81, 0.78, 0.73], "900 K": [0.77, 0.77, 0.76, 0.78]}, "highest_power_factor_over_relaxation_time_1e10_W_per_m_K2_s": {"300 K": 6.9, "600 K": 14, "900 K": 20}, "doping_at_that_power_factor_per_cm3": {"300 K": 5e+19, "600 K": 1e+20, "900 K": 2e+20}, "seebeck_coefficient_at_that_power_factor_microvolt_per_K": {"300 K": 152, "600 K": 166, "900 K": 168}, "gap_of_these_bands_eV": 1.21}, "structure": {"cell": {"a": 5.304, "b": 3.669, "c": 9.308, "beta": 97.9}, "sites": [["Hf", "1a", 0, 0, 0], ["Hf", "1b", 0.425, 0.5, 0.6785], ["Se", "1a", 0.1709, 0, 0.4957], ["Se", "1a", 0.4748, 0, 0.8953], ["Se", "1b", 0.9495, 0.5, 0.7838], ["S", "1a", 0.5958, 0, 0.5216], ["S", "1b", 0.238, 0.5, 0.1625], ["S", "1b", 0.8454, 0.5, 0.1655]], "relaxed_in": "r²SCAN+rVV10", "starting_structure": "a calculated one from the Materials Project"}, "ground_state": {"method": "r²SCAN+rVV10", "program": "dft", "energy_above_hull_meV_per_atom": 63, "magnetic_order": "none"}, "notes_on_the_results": {"notes": ["The bands are r²SCAN's, corrected by a fit to HSE06's own levels at 42 k-points. Near the edges the fit misses a point that is left out of it by about 3 meV, on average.", "The bands have a gap of 1.21 eV, against a gap of 0.75 eV in r²SCAN with spin–orbit coupling.", "Within 0.3 eV of their top, the valence bands have maxima at Γ (one valley).", "The sums count the calculated bands' states within 1.2 eV of the band edges, with BoltzTraP2's limit on the Fermi function's argument (fd._FD_XMAX) set to 60. For the second set, our script finds the mean squared velocity at each energy in bins of 0.005 meV, on up to eight randomly shifted k-meshes.", "BoltzTraP2 interpolated the bands from 791 k-points that symmetry leaves distinct, and misses further points near the edges by about 1 meV. The crystal's lattice planes lie up to 9.2 Å apart, so each k-point near a band edge was put on a line of 12 across the zone, at right angles to those planes. As a check, the sums were repeated with lines of half as many, and with a Fourier series that is smoother from one line to the next, each time with other random shifts. That changes the given tables of Seebeck coefficients and conductivities by 2% or less, with a coefficient's size taken as at least 86 μV/K and at most 500. The values along an axis are null wherever it conducts under 2% as well as the best, since the fit's errors of a few meV can exceed the bands' own dispersion along it.", "The undoped crystal's own electrons and holes change the coefficient by 10 μV/K or more up to 10¹⁸ per cm³ at 900 K, and the second set's often at heavier doping and lower temperature too. Those values hang on the gap, and on giving electrons and holes the same relaxation time.", "The undoped values hang on the gap, and the coefficient above all on the assumption that electrons and holes have the same relaxation time. At 600 and 900 K the two sets disagree even in its sign, so the bands alone don't settle it. At 600 and 900 K they hold only for a perfect crystal, since a real one's defects can outnumber so few carriers. At 300 K so few carriers cross the gap that they aren't given.", "The values without an axis are for grains of all orientations side by side. In so low a symmetry the axes are the conductivity's principal ones, which are found anew at each doping and temperature. It can conduct under 5% as well along the third as it does at best, so the coefficient there is of little use, and a few carriers of the other sign can set it.", "The remaining notes are on the crystal's structure and ground state.", "At its size, the gap in r²SCAN+rVV10 is typically 20 to 40% too narrow, by our tests, and can be under half the real one."]}, "run_times": {"this_property": ["r²SCAN single point, 2 runs (8 atoms): 5 s (48 k-points) and 33 s (210 k-points) on 4 vCPUs.", "r²SCAN single point with band energies (8 atoms, 126 k-points, bands at 189 k-points): 30 s on 4 vCPUs (Intel Xeon 6975P-C).", "r²SCAN single point with band energies (8 atoms, 126 k-points, bands at 15 k-points): 3 s on one H100 GPU.", "r²SCAN+SOC single point with band energies, 8 runs (8 atoms, 120 k-points): from 18 s (bands at 12 k-points) to 46 s (bands at 118 k-points) on 16 vCPUs (AMD EPYC), summing to 4.6 min.", "Gaussian-process model of a hybrid's correction to the bands, 3 runs: 2 to 4 s each on 4 vCPUs, summing to 8 s.", "HSE06+SOC single point with band energies, 2 runs (8 atoms, 30 k-points, light settings): 93 s (bands at 12 k-points) and 2.8 min (bands at 18 k-points) on 16 vCPUs (AMD EPYC).", "r²SCAN+SOC single point with band energies, 3 runs (8 atoms, 120 k-points): from 2.2 min (bands at 90 k-points) to 2.5 min (bands at 89 k-points) on 16 vCPUs (Intel Xeon), summing to 7.1 min.", "BoltzTraP2, band interpolation and Boltzmann transport, 3 runs (8 atoms, 16 bands): from 21 s (791 irreducible k-points) to 24 s (586 irreducible k-points) on 4 vCPUs (Intel Xeon), summing to 67 s.", "BoltzTraP2, band interpolation and search for valleys (8 atoms, 16 bands, 529 irreducible k-points): 4 s on 4 vCPUs (Intel Xeon).", "Together these used 4.5 vCPU-hours and 3 s of an H100."]}}